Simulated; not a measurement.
{"title": "PH₃ forming from PH₂ and a neighbouring PH, on bare GaP(110) (after 3 HBr)", "sort": "an anion's removal by a neighbour's proton", "process": "chemical etching, by neutral molecules or atoms in a vacuum, with no ions, light or solvent", "equation": "*PH₂ + *PH → *P + PH₃(g)", "notation": "A star marks an atom that is bound to the rest of the solid, a dot a dangling bond, and (g) one molecule or atom in the gas.", "surface": "bare GaP(110). The surface had already been through *Ga + *P + HBr(g) → *Ga–Br + *P–H. Then came *Ga + *PH + HBr(g) → *Ga–Br + *PH–H. Then came *Ga + *P + HBr(g) → *Ga–Br + *P–H. Each earlier step gave the lowest such product that a search found, whatever its barrier. Their halogens were then tried in other places nearby, which gave no form over 0.1 eV lower.", "series": [{"series": "An anion takes a neighbour's proton and leaves (the earlier steps: 3 × HBr)", "what_changes": "the surface and its site", "here": "bare GaP(110); PH₂"}], "method": {"slab": "The slab was cut from the bulk crystal, with 5 atomic layers and a bare, relaxed back. The lowest 2 are held. For this record DFT relaxed all but the 24 held atoms of the slab's 66 (Ga₃₀P₃₀H₃Br₃), in a periodic cell of 11.53 by 10.87 Å at 90° (1.25 nm²) that is 22.5 Å high. The cell's sides and the held atoms' places were set beforehand, with our DFT code, another plane-wave PAW code.", "dft": "Plane-wave PAW DFT in VASP 6.6.1, with a cutoff of 500 eV, a 2×2 mesh of k-points shifted from Γ by 0.5 and 0.5 of a step, Gaussian smearing of 0.01 eV and a dipole correction. Each gas is one molecule in a box, at the same cutoff. The PAW datasets are VASP's Br_GW, Ga_d, H_GW and P_h, whose projectors are applied in real space on slabs. Structures were converged on r²SCAN+rVV10's own forces, to 0.03 eV/Å unless a doubt says otherwise, by our optimiser, in which a learned potential only chooses the next point. Each energy is then a single point from a fresh start, with its total moment held at a whole number. Where a closed shell on a slab had orbitals that polarise easily, or a narrow gap, a start with opposed moments was tried too, and a triplet if that won, if the gap was narrow or, in r²SCAN+rVV10, if one atom had filled and empty levels close together. A molecule with a small gap was tried at other total moments. Other methods began from r²SCAN+rVV10's moments, and on a slab kept an open shell's total. The lowest state is given, and that search can miss a lower one. The values in HSE06-D3(BJ), rev-vdW-DF2 and RPBE are such single points on r²SCAN+rVV10's structures, and not those methods' own minima or saddles. RPBE has no dispersion term, so can put a state that dispersion binds, as it does a large adsorbed molecule, far too high. Short launches in RPBE start each run, seed its spins, and print the charges of r²SCAN+rVV10's orbitals, which they then hold still. Their energies and forces, of which VASP can warn, aren't used. HSE06's exact exchange is on VASP's coarser grid (PRECFOCK = Fast), which by an estimate puts about 1% of such cases off by 0.02 to 0.05 eV, or over 10% of a small value.", "search": "Paths were searched with the potential PET-MAD (PET-MAD-S 1.6, learned from r²SCAN without spin), with D3(BJ) added. From 1 choice of reacting atoms it relaxed 97 poses with the bonds half made, tried to climb from 3 of them to saddles, and drove the bonds from 10 other starts, and found 10 paths, repeats included. 3 of the lowest paths were then tried in DFT. Each saddle has a negative curvature in DFT, and was followed down on both sides. A lower path, or another reaction altogether, may exist. Beside those counts, a second search from 22 new starts, with another learned potential, offered DFT one further path. The lowest product was also sought by a second search, from new starts. ", "zero_point_terms": "They are harmonic, from the vibrations of 15 atoms at and around the reacting bonds, with all the others held. DFT's are from central differences of 0.03 Å, which soften the turning of an X–H, so that a free H₂'s or HF's reads up to about 200i cm⁻¹. "}, "known_errors": ["This sort of step hasn't been checked against measurements. Where 17 saddles from the same search were set against experiments, mostly for small molecules on silicon and metals, r²SCAN+rVV10's energy from the gas was off by 0.38 eV on average (70% of their mean size), and too low in 16. These checks, and any counts of repeated searches, are from calculations in our DFT code, another code. The quickest 26 of 28 steps that were searched afresh in both codes had the same sort of outcome, though in one a search found only a part of the path. Their r²SCAN+rVV10 barriers and other energies differed by a mean 0.018 eV (under 2%), and by at most 0.05 eV but for two reaction energies (0.13 and 0.28 eV), whose searches probably found different products. The other 2 weren't compared.", "In a random 44 steps with a whole barrier, a harder search from another seed moved that by a mean 0.04 eV (3%), and lowered no highest saddle by over 0.05 eV, but in two it found only a barrier 0.3 or 0.5 eV (5 or 48%) higher. Of eight with a partial or stray path, it lowered one by 1.05 eV (75% of those barriers' mean). Of 11 with no barrier, it gave a saddle in one. ", "Energies are electronic ones, extrapolated to no smearing, with no zero-point, thermal or entropy terms and no spin–orbit coupling. They hold for this slab and coverage, and the slab's size wasn't varied for this case.", "A surface that earlier steps prepared may not be in its lowest form. "], "reacting_bonds": {"mechanism_searched": "A proton moves from PH to PH₂, which leaves as PH₃.", "site_and_mechanism": "directly", "bonds_to_form": ["P55–H66"], "bonds_to_break": ["P59–H66"], "bonds_free_to_break_or_stay": ["P55–Ga40", "P55–Ga49"]}, "outcome": "One saddle was found on the path. The step's largest rise is from the surface before the step to the products apart. On the way other bonds change, and later change back (in the saddle, Br65–H66 formed). A proton is held on the way by the surface's own Br, so the surface helps this path as a base or a relay would. ", "values": [{"quantity": "barrier", "definition": "The energy of the saddle less that of the surface before the step.", "eV": {"r²SCAN+rVV10": 1.69, "HSE06-D3(BJ)": 1.75, "rev-vdW-DF2": 1.51, "RPBE": 1.46}, "agreement": "The slab's 3 methods with dispersion span 0.24 eV, or 14% of r²SCAN+rVV10's value.", "zero_point_term_to_add_eV": {"r²SCAN+rVV10": -0.11}}, {"quantity": "reverse barrier", "definition": "The energy of the saddle less that of the path's end.", "eV": {"r²SCAN+rVV10": 0.51, "HSE06-D3(BJ)": 0.51, "rev-vdW-DF2": 0.47, "RPBE": 0.5}, "agreement": "The slab's 3 methods with dispersion span 0.04 eV, or 8% of r²SCAN+rVV10's value.", "zero_point_term_to_add_eV": {"r²SCAN+rVV10": -0.08}}, {"quantity": "largest rise", "definition": "Each method's own largest rise from one state to a later one, between the reactants and the products, among the states that it calculated. In r²SCAN+rVV10 it's from the surface before the step to the products apart. In r²SCAN+rVV10 its surface after the step lies 1.39 eV above the lowest product found, so a better way to the gas may need up to that much less.", "eV": {"r²SCAN+rVV10": 2.2, "HSE06-D3(BJ)": 2.45, "rev-vdW-DF2": 1.9, "RPBE": 1.46}, "agreement": "The slab's 3 methods with dispersion span 0.55 eV, or 25% of r²SCAN+rVV10's value.", "zero_point_term_to_add_eV": {"r²SCAN+rVV10": -0.1}}, {"quantity": "reaction energy", "definition": "The energy of the products apart less that of the surface before the step. It's negative where the step releases energy. The surface after was relaxed from this path's end, and may not be in its lowest form.", "eV": {"r²SCAN+rVV10": 2.2, "HSE06-D3(BJ)": 2.45, "rev-vdW-DF2": 1.9, "RPBE": 0.88}, "agreement": "The slab's 3 methods with dispersion agree on the sign, and span 0.55 eV, or 25% of r²SCAN+rVV10's value. RPBE, without dispersion, has the same sign as r²SCAN+rVV10.", "zero_point_term_to_add_eV": {"r²SCAN+rVV10": -0.1}}, {"quantity": "reaction energy to the lowest product found", "definition": "The same equation's energy, to the lowest product of a separate search over sites and conformers, which a learned potential proposed and DFT relaxed. No path to that product is given. This case's series take this value. Its route or site: directly. In it Ga40 is bonded to P46, P44, P34 and Br63; Ga49 is bonded to P59, Br61, P43 and Br63; P59 is bonded to Ga49, Ga53 and Ga38. The lowest product also has Ga40–Br63, Ga49–Br63 and Ga51–Br65 formed, and Ga50–Br65 parted, which its energy includes.", "eV": {"r²SCAN+rVV10": 0.81, "HSE06-D3(BJ)": 0.99, "rev-vdW-DF2": 0.62, "RPBE": -0.04}, "agreement": "The slab's 3 methods with dispersion agree on the sign, and span 0.37 eV, or 46% of r²SCAN+rVV10's value. RPBE, without dispersion, has the opposite sign to r²SCAN+rVV10."}, {"quantity": "reaction energy before anything leaves", "definition": "The energy of the path's end less that of the surface before the step.", "eV": {"r²SCAN+rVV10": 1.18, "HSE06-D3(BJ)": 1.25, "rev-vdW-DF2": 1.05, "RPBE": 0.96}, "agreement": "The slab's 3 methods with dispersion agree on the sign, and span 0.20 eV, or 17% of r²SCAN+rVV10's value. RPBE, without dispersion, has the same sign as r²SCAN+rVV10.", "zero_point_term_to_add_eV": {"r²SCAN+rVV10": -0.03}}, {"quantity": "desorption energy of what leaves", "definition": "The energy of the products apart less that of the path's end. It includes the surface's relaxation afterwards, and no barrier to it was searched for. In r²SCAN+rVV10 its surface after the step lies 1.39 eV above the lowest product found, so a better way to the gas may need up to that much less.", "eV": {"r²SCAN+rVV10": 1.01, "HSE06-D3(BJ)": 1.21, "rev-vdW-DF2": 0.85, "RPBE": -0.08}, "agreement": "The slab's 3 methods with dispersion agree on the sign, and span 0.36 eV, or 36% of r²SCAN+rVV10's value. RPBE, without dispersion, has the opposite sign to r²SCAN+rVV10.", "zero_point_term_to_add_eV": {"r²SCAN+rVV10": -0.07}}], "rate_constants": {"about": "log₁₀ of rates in s⁻¹ over one saddle at one site, by harmonic transition-state theory. Each takes its method's energies, and r²SCAN+rVV10's quantum vibrations of the atoms that the zero-point terms cover, with those under 50 cm⁻¹ raised to that. The spread is that of the methods with dispersion. It isn't the whole error, since tunnelling, other paths, anharmonic motion and the other atoms' entropy are left out. None is given where a barrier is too low for the theory, or from a molecule that the method binds by under 3kT. They haven't been checked against measurements, and aren't rates of growth or etching.", "tables": [{"of": "From the surface before the step over the saddle. The products lie above this saddle, so the whole step can be far slower.", "rates": [{"celsius": 25, "log10_per_second": {"r²SCAN+rVV10": -13.8, "HSE06-D3(BJ)": -14.8, "rev-vdW-DF2": -10.7, "RPBE": -9.8}, "spread_in_decades": 4.1}, {"celsius": 250, "log10_per_second": {"r²SCAN+rVV10": -2.0, "HSE06-D3(BJ)": -2.6, "rev-vdW-DF2": -0.3, "RPBE": 0.3}, "spread_in_decades": 2.3}, {"celsius": 600, "log10_per_second": {"r²SCAN+rVV10": 4.3, "HSE06-D3(BJ)": 3.9, "rev-vdW-DF2": 5.3, "RPBE": 5.6}, "spread_in_decades": 1.4}]}, {"of": "Backwards from the path's end over the saddle.", "rates": [{"celsius": 25, "log10_per_second": {"r²SCAN+rVV10": 4.9, "HSE06-D3(BJ)": 4.9, "rev-vdW-DF2": 5.6, "RPBE": null}, "spread_in_decades": 0.7}, {"celsius": 250, "log10_per_second": {"r²SCAN+rVV10": 8.0, "HSE06-D3(BJ)": 8.0, "rev-vdW-DF2": 8.4, "RPBE": null}, "spread_in_decades": 0.4}, {"celsius": 600, "log10_per_second": {"r²SCAN+rVV10": 9.7, "HSE06-D3(BJ)": 9.7, "rev-vdW-DF2": 10.0, "RPBE": null}, "spread_in_decades": 0.3}]}]}, "states": {"about": "All of these are r²SCAN+rVV10's, unless a key names another method. An atom's number is its place in the cell, and a bonded neighbour is any atom within about 1.3 times the sum of the covalent radii, which at a saddle can be a mere contact. Energies count from the surface before the step, with any arriving gas far away. An imaginary wavenumber is from DFT's curvature along a direction that the optimiser's model gave, so its size is roughly a lower limit. Stiff vibrations are the harmonic ones above 1300 cm⁻¹, of the atoms around the reacting bonds alone. A slab's gap and edges are those of the whole thin slab at its k-points, surface states and underside included, so they aren't the material's own. Those points omit Γ, so they can overstate even the slab's gap, and serve only to compare states. Where a molecule has no bound empty level, its LUMO is a state of its box. The dipole is the whole cell's, and is positive where its positive end is on top. Bader's charges are from VASP's smooth valence density, in basins that critic2 found, and in tests lay up to 0.23 e from those of our DFT code (about 6% of Si's, and 10% of H's). ", "in_order": [{"state": "the surface before the step", "is": "a minimum", "energy_eV": 0.0, "lengths_Å": {"P55–H66": 4.05, "P59–H66": 1.41, "P55–Ga40": 2.38, "P55–Ga49": 2.38}, "stiff_vibrations_per_cm": [2303, 2429, 2461], "bonded_neighbours_Å": {"Ga40": "P44 2.31, P46 2.34, P34 2.36, P55 2.38", "Ga49": "Br61 2.29, P59 2.34, P43 2.36, P55 2.38", "P55": "H62 1.41, H64 1.42, Ga49 2.38, Ga40 2.38", "P59": "H66 1.41, Ga53 2.30, Ga49 2.34, Ga38 2.38", "H66": "P59 1.41"}, "bader_charges_e": {"Ga40": 0.87, "Ga49": 1.04, "P55": 0.61, "P59": -0.13, "H66": -0.38}, "gap_eV": {"r²SCAN+rVV10": 1.7, "HSE06-D3(BJ)": 2.16}, "band_edges_from_the_vacuum_eV": {"r²SCAN+rVV10": {"highest_filled": -6.21, "lowest_empty": -4.51}, "HSE06-D3(BJ)": {"highest_filled": -6.5, "lowest_empty": -4.35}}, "dipole_e_Å": -0.37}, {"state": "the path's start", "is": "a minimum", "energy_eV": 0.0, "lengths_Å": {"P55–H66": 4.05, "P59–H66": 1.41, "P55–Ga40": 2.38, "P55–Ga49": 2.38}}, {"state": "the saddle", "is": "a saddle", "energy_eV": 1.69, "lengths_Å": {"P55–H66": 1.95, "P59–H66": 3.02, "P55–Ga40": 2.37, "P55–Ga49": 2.91}, "angles_deg": {"P59–H66–P55": 96, "Ga40–P55–H66": 107, "Ga49–P55–H66": 83}, "stiff_vibrations_per_cm": [1372, 2315, 2394], "bonded_neighbours_Å": {"Ga40": "P46 2.33, P44 2.34, P34 2.35, P55 2.37", "Ga49": "P59 2.28, P43 2.34, P55 2.91, Br61 2.29", "P55": "H62 1.42, H64 1.42, Ga40 2.37, Ga49 2.91", "P59": "Ga49 2.28, Ga53 2.28, Ga38 2.37", "H66": "Br65 1.54"}, "bader_charges_e": {"Ga40": 0.86, "Ga49": 0.96, "P55": 0.56, "P59": -0.71, "H66": 0.2}, "gap_eV": {"r²SCAN+rVV10": 1.79, "HSE06-D3(BJ)": 2.25}, "dipole_e_Å": -0.2, "other_bonds_since_the_reactants": "Br65–H66 formed"}, {"state": "the path's end", "is": "a minimum", "energy_eV": 1.18, "lengths_Å": {"P55–H66": 1.42, "P59–H66": 3.08, "P55–Ga40": 2.46, "P55–Ga49": 3.46}, "stiff_vibrations_per_cm": [2271, 2377, 2444], "bonded_neighbours_Å": {"Ga40": "P44 2.32, P46 2.33, P34 2.35, P55 2.46", "Ga49": "P59 2.27, P43 2.30, Br61 2.29", "P55": "H62 1.41, H64 1.42, H66 1.42, Ga40 2.46", "P59": "Ga49 2.27, Ga53 2.29, Ga38 2.38", "H66": "P55 1.42"}, "bader_charges_e": {"Ga40": 0.86, "Ga49": 0.93, "P55": 1.27, "P59": -0.68, "H66": -0.32}, "gap_eV": {"r²SCAN+rVV10": 1.69, "HSE06-D3(BJ)": 2.14}, "dipole_e_Å": -0.39}, {"state": "the surface after the step", "is": "a minimum", "bonded_neighbours_Å": {"Ga40": "P44 2.27, P46 2.29, P34 2.30", "Ga49": "Br61 2.27, P59 2.27, P43 2.32", "P59": "Ga49 2.27, Ga53 2.30, Ga38 2.36"}, "bader_charges_e": {"Ga40": 0.82, "Ga49": 0.95, "P59": -0.65}, "gap_eV": {"r²SCAN+rVV10": 1.57, "HSE06-D3(BJ)": 2.07}, "band_edges_from_the_vacuum_eV": {"r²SCAN+rVV10": {"highest_filled": -6.43, "lowest_empty": -4.86}, "HSE06-D3(BJ)": {"highest_filled": -6.74, "lowest_empty": -4.67}}, "dipole_e_Å": -0.6}, {"state": "the leaving gas", "is": "a molecule of PH₃", "lengths_Å": {"P55–H66": 1.42}, "stiff_vibrations_per_cm": [2390, 2399, 2399], "bonded_neighbours_Å": {"P55": "H64 1.42, H66 1.42, H62 1.42", "H66": "P55 1.42"}, "bader_charges_e": {"P55": 1.35, "H66": -0.45}, "homo_lumo_gap_eV": {"r²SCAN+rVV10": 6.76, "HSE06-D3(BJ)": 6.93}}]}, "structures": {"about": "Positions in Å of the reacting groups and the atoms that hold them, with the vacuum along +z. The minima and saddles are r²SCAN+rVV10's. The slab is periodic in its plane, so two bonded atoms may be printed a cell apart.", "the path's start": "P34 5.77 1.36 10.05; Ga38 1.94 2.79 11.88; Ga40 5.71 2.84 11.89; P43 3.85 -1.38 12.04; P44 3.82 4.17 11.94; P46 7.70 4.06 12.01; Ga49 3.70 -0.08 14.00; Ga53 -0.15 0.28 13.47; P55 5.53 1.43 13.80; P59 1.85 1.35 13.77; Br61 3.66 -1.09 16.05; H62 6.13 1.85 15.00; H64 6.46 0.44 13.39; Br65 3.93 3.89 15.57; H66 1.70 2.15 14.93", "the saddle": "P34 5.77 1.35 10.04; Ga38 1.93 2.67 12.00; Ga40 5.77 2.78 11.91; P43 3.84 -1.36 12.03; P44 3.82 4.07 11.94; P46 7.71 4.07 11.96; Ga49 3.29 -0.14 13.95; Ga53 -0.05 0.39 13.48; P55 5.57 1.66 13.99; P59 1.80 1.58 14.10; Br61 3.75 -1.17 15.95; H62 6.67 2.03 14.80; H64 5.95 0.30 13.79; Br65 3.92 4.02 15.84; H66 4.40 2.75 15.11", "the path's end": "P34 5.76 1.35 10.06; Ga38 1.95 2.67 12.02; Ga40 5.74 2.85 11.86; P43 3.85 -1.41 11.97; P44 3.80 4.12 12.02; P46 7.72 4.08 11.97; Ga49 3.18 -0.30 13.87; Ga53 0.01 0.39 13.47; P55 5.80 1.93 14.14; P59 1.88 1.54 14.12; Br61 3.90 -1.13 15.88; H62 6.91 2.43 14.87; H64 5.87 0.56 14.49; Br65 3.66 4.33 15.90; H66 4.72 2.41 14.93"}, "run_times": ["search for the lowest product with the learned potential PET-MAD and D3(BJ), 4 runs (62 to 66 atoms): 112 to 166 s each on 16 vCPUs (AMD EPYC).", "r²SCAN+rVV10 relaxation in VASP, with the learned potential PET-MAD choosing the steps (60 atoms): 1,284 s on 16 vCPUs (AMD EPYC).", "r²SCAN+rVV10 single point in VASP, after a rough start in RPBE, 23 runs (60 to 66 atoms): 295 to 2,071 s each on 32 vCPUs (AMD EPYC, Intel Xeon).", "r²SCAN+rVV10 relaxation of a molecule in VASP, with the learned potential PET-MAD choosing the steps, 5 runs (2 to 4 atoms): 32 to 216 s each on 8 vCPUs (AMD EPYC).", "r²SCAN+rVV10 single point of a molecule in VASP, after a rough start in RPBE, 4 runs (2 to 4 atoms): 92 to 115 s each on 8 vCPUs (AMD EPYC).", "r²SCAN+rVV10 relaxation in VASP, with the learned potential PET-MAD choosing the steps, 16 runs (62 to 66 atoms): 413 to 1,753 s each on 32 vCPUs (AMD EPYC, Intel Xeon).", "relaxations with the learned potential PET-MAD and D3(BJ), 3 runs (62 to 66 atoms): 86 to 312 s each on 8 vCPUs (AMD EPYC).", "search for the step's paths with the learned potential PET-MAD and D3(BJ) (66 atoms): 1,583 s on 16 vCPUs (AMD EPYC).", "starts for a second search with the learned potential PET-MAD and D3(BJ) (66 atoms): 187 s on 8 vCPUs (AMD EPYC).", "searches for saddles and their ends with a learned potential, and not DFT (66 atoms): 50 s on one shared H100.", "single points on a second search's paths with the learned potential PET-MAD and D3(BJ) (66 atoms): 34 s on 4 vCPUs (AMD EPYC).", "r²SCAN+rVV10 search for saddles and their ends in VASP, with the learned potential PET-MAD choosing the steps (66 atoms): 7,691 s on 32 vCPUs (AMD EPYC).", "first guesses at the step's saddles with the learned potential PET-MAD and D3(BJ) (66 atoms): 196 s on 16 vCPUs (AMD EPYC).", "relaxations with a learned potential, and not DFT (62 atoms): 2 s on one shared H100.", "checks of the proposed structures with the learned potential PET-MAD and D3(BJ) (66 atoms): 25 s on 8 vCPUs (AMD EPYC).", "rev-vdW-DF2 single point in VASP, after a rough start in RPBE, 8 runs (62 to 66 atoms): 249 to 528 s each on 16 vCPUs (AMD EPYC, Intel Xeon).", "RPBE single point in VASP, after a rough start in RPBE, 8 runs (62 to 66 atoms): 222 to 449 s each on 16 vCPUs (AMD EPYC, Intel Xeon).", "HSE06-D3(BJ) single point in VASP, after a rough start in RPBE, 8 runs (62 to 66 atoms): 1,353 to 2,650 s each on 32 vCPUs (AMD EPYC, Intel Xeon).", "rev-vdW-DF2 single point of a molecule in VASP, after a rough start in RPBE (4 atoms): 41 s on 8 vCPUs (AMD EPYC).", "RPBE single point of a molecule in VASP, after a rough start in RPBE (4 atoms): 21 s on 8 vCPUs (AMD EPYC).", "HSE06-D3(BJ) single point of a molecule in VASP, after a rough start in RPBE (4 atoms): 30 s on 8 vCPUs (AMD EPYC).", "r²SCAN+rVV10 force constants by finite differences in VASP, 8 runs (62 to 66 atoms): 8,271 to 13,325 s each on 32 vCPUs (AMD EPYC, Intel Xeon).", "r²SCAN+rVV10 force constants by finite differences in VASP (4 atoms): 669 s on 8 vCPUs (AMD EPYC).", "r²SCAN+rVV10 search for a saddle and its ends in VASP, with the learned potential PET-MAD choosing the steps (66 atoms): 2,495 s on 32 vCPUs (AMD EPYC)."]}